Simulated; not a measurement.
{"formula": "Ba2FeInO6", "space_group": "P4/mmm", "property": "magnetic ground state among collinear orders", "method": {"name": "r²SCAN+U (U = 2.5 eV on Fe)", "program": "dft", "known_error": "On oxides and halides with a U in our tests, it told rightly whether a magnet has a net moment or is an antiferromagnet in 158 of 184, missed measured ordered moments by 0.3 μB on average, and gave an order to 10 of 11 that really have none. Its competing phases and elements may have used any of our builds. Put on one zero, their energies agreed within 0.13 meV per atom in nine of ten, but about one magnetic run in fifty ended in another state."}, "notes": ["The moments are spins alone, and a site's is that within a sphere whose radius is about 0.4 of its atom's shortest bond.", "A label such as O1 counts that element's sites, in the structure's order.", "Moments that are too large can reverse the polarisation's sign, as they do in iron."], "caution": "Some of these results are doubtful; see the notes after them.", "structure": {"cell": {"a": 4.101, "c": 8.17}, "sites": [["Ba", "2g", 0, 0, 0.2425], ["Fe", "1c", 0.5, 0.5, 0], ["In", "1d", 0.5, 0.5, 0.5], ["O", "2e", 0, 0.5, 0.5], ["O", "2f", 0, 0.5, 0], ["O", "2h", 0.5, 0.5, 0.2224]], "relaxed_in": "r²SCAN+U (U = 2.5 eV on Fe)", "starting_structure": "a calculated one from the Alexandria database"}, "values": {"magnetic_order": "ferromagnetic", "kind_of_order_is_decided_in_this_method": false, "net_moment_μB_per_formula_unit": 3.81, "magnetisation_T": 0.32, "site_moments_μB": {"Fe": 3.24, "O1": -0.06, "O3": 0.1}, "spin_polarisation_at_fermi_level_percent": -40, "list_of_orders": [{"order": "parallel spins", "energy_meV_per_magnetic_atom": 0}, {"order": "spins opposed in none of the Fe–Fe pairs at 4.10 Å and all at 8.17 Å", "energy_meV_per_magnetic_atom": 2.3}, {"order": "spins opposed in 1/4 of the Fe–Fe pairs at 4.10 Å and none at 8.17 Å", "energy_meV_per_magnetic_atom": 62}, {"order": "spins opposed in half of the Fe–Fe pairs at 4.10 Å and all at 8.17 Å", "energy_meV_per_magnetic_atom": 129}, {"order": "spins opposed in all of the Fe–Fe pairs at 4.10 Å and none at 8.17 Å", "energy_meV_per_magnetic_atom": 220}]}, "ground_state": {"method": "r²SCAN+U", "program": "dft", "energy_above_hull_meV_per_atom": 72}, "notes_on_the_results": {"notes": ["By their coarse meshes of k-points, the list's energies can be several meV off.", "The polarisation is averaged over about 0.1 eV, and is negative since it favours the minority spin.", "The magnetic order is undecided, since the lowest states are too close to rank with confidence. One of them has opposed spins and no net moment, and the values are for another. The pairs that O bridges at over 140° are Fe–O–Fe at 4.10 Å (180°).", "This is the lowest state found from 12 collinear starts. The list's distances and energies, per Fe, are from rougher runs with fewer k-points, on the structure relaxed from parallel spins. With the full k-points, and relaxed only where that promised a gain, the best other state lies 3.8 meV per Fe higher. The list leaves out further states, from +130 up.", "The electrons with a U may settle in several states, and this is the lowest that a search found in this cell.", "The crystal comes out as a metal with its U, which suits insulators: a U favours moments, and an order of charges or orbitals that would open a gap can be missed."]}}